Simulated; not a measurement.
{"material": "Cmcm YGe(001) on R-3m PdCoO₂(0001)", "family": "joints between two conductors", "design": {"substrate": "PdCoO2", "film": "YGe", "fit": 1}, "method": "One abrupt interface between two stoichiometric slabs in vacuum, at 0 K, with the film strained to the substrate. Each crystal was relaxed beforehand in r²SCAN+rVV10 in VASP. The learned potential PET-MAD ranked its faces and endings, and with D3 chose the arrangement, and but for a ferromagnet set the film's thinning and inner displacements and each slab's far face, which DFT holds as they are. r²SCAN+rVV10 in our DFT code (PAW, 480 eV, dipole correction) relaxed up to 6 Å on each side of the interface, and the same atoms of each slab alone, for up to three pairs of endings. The values are those of the pair with the highest work of separation less what its two cuts cost in the potential.", "check_against_measurements": {"summary": "The works were compared with published values for 30 pairs. The 6 pairs of solid elements, whose values rest on estimated surface energies, were 0.27 J/m² off (root mean square), but the 24 of a metal on a carbide, nitride or boride, mostly measured as liquid drops and then raised by 28% (the median by which the solid metals' calculated surface energies exceed their liquids' measured surface tensions), were 1.3 J/m² too high on average, and their differences hardly beat predicting none (1.15 against 1.26 J/m²). The work functions of 41 faces, nearly all of elements, were 0.31 eV off, and 0.11 eV too low on average. Works between other compounds, and the distance, are unchecked. About a fifth of the library was added after this comparison: most of its magnets, ordered alloys and semimetals, every crystal of over 24 atoms, and those with Pr, Nd or a noble gas.", "properties": {"work of separation": {"bar": "missed, with an error in a change of 1.18 J/m², against a bar of 0.45 and 1.44 for predicting no change", "least_change_taken_as_resolved": "1.45 J/m²"}, "contact potential": {"bar": "missed, with an error in a change of 0.41 eV, against a bar of 0.30 and 0.82 for predicting no change", "least_change_taken_as_resolved": "0.45 eV"}}}, "warnings": ["Nothing tests whether the two crystals would react, or whether this interface could be grown. Other faces, endings or oxygen contents can give very different values."], "caution": "Some of these results are doubtful; see the notes after them.", "substrate": {"formula": "PdCoO2", "space_group": "R-3m", "lattice_lengths_A": [2.817, 2.817, 17.74], "face": "(0001)", "cells_in_the_ending": 1, "outer_planes_before_relaxing": "Pd, O at 2.0 Å, Co at 3.0 Å", "bare_work_function_eV": 4.51}, "film": {"formula": "YGe", "space_group": "Cmcm", "lattice_lengths_A": [4.276, 10.685, 3.942], "face": "(001)", "cells_in_the_ending": 1, "outer_planes_before_relaxing": "YGe, YGe at 2.0 Å", "bare_work_function_eV": 3.25}, "fit": "3 cells of YGe(001) on 10 of PdCoO₂(0001), with [1-10] along [1-210], in 68.7 Å² and 116 atoms; the film is strained by +3.1% and −2.7% in the plane and −0.1% along its normal", "values": {"work_of_separation_J_per_m2": 3.97, "shortest_distance_across_A": 2.35, "contact_potential_eV": -1.25}, "standard_errors": {}, "definitions": {"work_of_separation_J_per_m2": "The energy to part the interface into two relaxed slabs, with the film still strained.", "shortest_distance_across_A": "The shortest distance between an atom of the substrate and one of the film.", "contact_potential_eV": "The film's work function less the substrate's, on the bare faces that join."}, "search": ["the learned potential PET-MAD, with D3's dispersion, relaxed 32 placings of 2 pairs of endings, and has a work of separation of 3.83 J/m² for this one", "PdCoO₂ ends, before relaxing and in one cell of its face, in Pd, O at 2.0 Å, Co at 3.0 Å", "YGe ends, before relaxing and in one cell of its face, in YGe, YGe at 2.0 Å"], "other_endings": ["in the same DFT with PdCoO₂ ending in O, Co at 1.0 Å, O at 1.9 Å, which ranks 0.24 J/m² behind: contact potential −4.63 eV and work of separation 3.71 J/m²"], "bonding": "shortest distance across 2.35 Å (Ge–Pd, the film's atom first); contacts within 1.17 times their covalent radii and 0.7 Å of both atoms' shortest: Ge–Pd 11.6 per nm² at 2.35–2.52 Å, Y–Pd 17.5 per nm² at 2.55–3.16 Å", "structure": {"cell_A": [[-5.634, 0.0, 0.0], [-1.409, -12.198, 0.0], [0.0, 0.0, 35.84]], "symbols": "O Co O Pd O Co O Pd O Co O Pd O Co O Pd O Co O Pd O Co O Pd O Co O Pd O Co O Pd O Co O Pd O Co O Pd O Co O Pd O Co O Pd O Co O Pd O Co O Pd O Co O Pd O Co O Pd O Co O Pd O Co O Pd O Co O Pd O Co O Pd Y Ge Y Ge Y Ge Y Ge Y Ge Y Ge Y Ge Y Ge Y Ge Y Ge Y Ge Y Ge Y Ge Y Ge Y Ge Y Ge Y Ge Y Ge", "substrate_atoms": 80, "positions_from_the_learned_potential_A": [[-4.22, -8.94, 6.93], [-5.63, -8.12, 7.8], [-1.41, -7.31, 8.78], [-1.41, -7.32, 10.75], [-1.4, -7.33, 12.74], [-4.21, -8.94, 13.7], [-5.61, -8.14, 14.66], [-5.51, -8.18, 16.81], [-1.41, -8.94, 6.93], [-2.82, -8.12, 7.8], [-4.22, -7.31, 8.78], [-4.22, -7.32, 10.75], [-4.21, -7.33, 12.74], [-1.4, -8.95, 13.71], [-2.81, -8.13, 14.68], [-2.67, -8.1, 16.85], [-2.82, -6.5, 6.93], [-4.23, -5.68, 7.8], [-5.63, -4.87, 8.78], [-5.63, -4.88, 10.75], [-5.65, -4.88, 12.72], [-2.8, -6.51, 13.7], [-4.21, -5.69, 14.6], [-4.84, -5.6, 16.56], [-4.22, -4.06, 6.93], [-5.63, -3.25, 7.8], [-1.41, -2.43, 8.78], [-1.41, -2.44, 10.75], [-1.42, -2.43, 12.73], [-4.23, -4.06, 13.66], [-5.65, -3.23, 14.58], [-0.52, -3.34, 16.58], [-5.63, -6.5, 6.93], [-1.41, -5.68, 7.8], [-2.82, -4.87, 8.78], [-2.81, -4.88, 10.75], [-2.82, -4.89, 12.73], [-5.64, -6.51, 13.68], [-1.4, -5.69, 14.63], [-1.19, -5.24, 18.24], [-1.41, -4.06, 6.93], [-2.82, -3.25, 7.8], [-4.22, -2.43, 8.78], [-4.22, -2.44, 10.75], [-4.23, -2.43, 12.73], [-1.43, -4.08, 13.68], [-2.86, -3.26, 14.64], [-3.22, -3.32, 16.75], [-2.82, -1.62, 6.93], [-4.23, -0.81, 7.8], [-7.04, -12.19, 8.78], [-7.04, -12.2, 10.75], [-7.04, -12.19, 12.74], [-2.82, -1.63, 13.7], [-4.24, -0.83, 14.64], [-4.25, -0.8, 16.77], [-5.63, -1.62, 6.93], [-1.41, -0.81, 7.8], [-4.22, -12.19, 8.78], [-4.22, -12.2, 10.75], [-2.81, -0.0, 12.74], [-5.65, -1.61, 13.68], [-1.42, -0.82, 14.66], [-1.49, -0.81, 16.96], [-2.82, -11.38, 6.93], [-4.23, -10.56, 7.8], [-5.63, -9.75, 8.78], [-5.63, -9.76, 10.75], [-5.62, -9.75, 12.74], [-2.82, -11.39, 13.7], [-4.21, -10.57, 14.62], [-4.2, -10.58, 16.74], [-5.63, -11.38, 6.93], [-1.41, -10.56, 7.8], [-2.82, -9.75, 8.78], [-2.81, -9.76, 10.75], [-2.8, -9.76, 12.74], [-5.63, -11.38, 13.69], [-1.42, -10.57, 14.64], [-1.28, -10.64, 16.76], [-2.79, -1.19, 28.85], [-6.86, -12.11, 28.91], [-5.47, -2.25, 26.9], [-2.57, -3.4, 26.89], [-2.75, -1.16, 24.89], [-0.02, -0.02, 24.88], [-5.5, -2.26, 22.92], [-2.61, -3.38, 22.9], [-2.74, -1.1, 20.87], [-0.02, -0.01, 20.93], [-5.4, -2.26, 18.83], [-2.57, -3.33, 19.01], [-5.6, -9.32, 28.85], [-2.63, -8.04, 28.91], [-2.66, -10.38, 26.9], [-5.39, -11.53, 26.89], [-5.57, -9.29, 24.89], [-2.84, -8.16, 24.88], [-2.7, -10.42, 22.93], [-5.43, -11.54, 22.89], [-5.57, -9.32, 20.93], [-2.84, -8.16, 21.03], [-2.73, -10.29, 18.95], [-5.49, -11.49, 18.69], [-1.38, -5.25, 28.85], [-4.04, -3.98, 28.91], [-4.07, -6.32, 26.9], [-1.16, -7.47, 26.89], [-1.34, -5.23, 24.89], [-4.25, -4.09, 24.88], [-4.1, -6.34, 22.95], [-1.19, -7.49, 22.93], [-1.31, -5.25, 20.99], [-4.2, -4.09, 20.98], [-3.97, -6.4, 18.83], [-1.17, -7.65, 18.79]], "relaxed_positions_A": [[-4.22, -8.94, 6.93], [-5.63, -8.12, 7.8], [-1.41, -7.31, 8.78], [-1.41, -7.32, 10.75], [-1.4, -7.34, 12.75], [-4.21, -8.95, 13.71], [-5.6, -8.15, 14.69], [-5.48, -8.26, 16.87], [-1.41, -8.94, 6.93], [-2.82, -8.12, 7.8], [-4.22, -7.31, 8.78], [-4.22, -7.32, 10.75], [-4.21, -7.33, 12.74], [-1.4, -8.96, 13.72], [-2.81, -8.15, 14.69], [-2.63, -8.12, 16.82], [-2.82, -6.5, 6.93], [-4.23, -5.68, 7.8], [-5.63, -4.87, 8.78], [-5.63, -4.88, 10.75], [-5.64, -4.89, 12.72], [-2.79, -6.52, 13.71], [-4.21, -5.69, 14.61], [-5.04, -5.66, 16.5], [-4.22, -4.06, 6.93], [-5.63, -3.25, 7.8], [-1.41, -2.43, 8.78], [-1.41, -2.44, 10.75], [-1.42, -2.44, 12.73], [-4.22, -4.07, 13.66], [-5.64, -3.25, 14.59], [-0.52, -3.29, 16.59], [-5.63, -6.5, 6.93], [-1.41, -5.68, 7.8], [-2.82, -4.87, 8.78], [-2.81, -4.88, 10.75], [-2.81, -4.9, 12.73], [-5.63, -6.51, 13.69], [-1.38, -5.69, 14.66], [-1.27, -5.17, 18.22], [-1.41, -4.06, 6.93], [-2.82, -3.25, 7.8], [-4.22, -2.43, 8.78], [-4.22, -2.44, 10.75], [-4.22, -2.44, 12.73], [-1.41, -4.09, 13.69], [-2.85, -3.27, 14.66], [-3.26, -3.37, 16.77], [-2.82, -1.62, 6.93], [-4.23, -0.81, 7.8], [-7.04, -12.19, 8.78], [-7.04, -12.2, 10.75], [-7.04, -12.2, 12.74], [-2.82, -1.64, 13.71], [-4.23, -0.84, 14.66], [-4.26, -0.82, 16.78], [-5.63, -1.62, 6.93], [-1.41, -0.81, 7.8], [-4.22, -12.19, 8.78], [-4.22, -12.2, 10.75], [-2.81, -0.01, 12.74], [-5.64, -1.63, 13.69], [-1.42, -0.83, 14.69], [-1.5, -0.82, 16.99], [-2.82, -11.38, 6.93], [-4.23, -10.56, 7.8], [-5.63, -9.75, 8.78], [-5.63, -9.76, 10.75], [-5.63, -9.76, 12.74], [-2.81, -11.4, 13.7], [-4.21, -10.58, 14.64], [-4.21, -10.64, 16.74], [-5.63, -11.38, 6.93], [-1.41, -10.56, 7.8], [-2.82, -9.75, 8.78], [-2.81, -9.76, 10.75], [-2.8, -9.76, 12.74], [-5.63, -11.39, 13.7], [-1.41, -10.58, 14.66], [-1.29, -10.68, 16.76], [-2.82, -1.14, 28.85], [-6.89, -12.06, 28.92], [-5.5, -2.21, 26.91], [-2.6, -3.35, 26.9], [-2.78, -1.11, 24.89], [-0.05, 0.02, 24.88], [-5.5, -2.19, 22.91], [-2.59, -3.32, 22.91], [-2.73, -1.03, 20.86], [0.01, 0.07, 20.91], [-5.42, -2.24, 18.87], [-2.58, -3.25, 19.01], [-5.63, -9.27, 28.85], [-2.66, -8.0, 28.92], [-2.69, -10.34, 26.91], [-5.42, -11.49, 26.9], [-5.6, -9.25, 24.89], [-2.87, -8.11, 24.88], [-2.68, -10.34, 22.91], [-5.39, -11.47, 22.89], [-5.56, -9.25, 20.88], [-2.8, -8.07, 20.96], [-2.77, -10.26, 18.91], [-5.53, -11.49, 18.7], [-1.41, -5.2, 28.85], [-4.07, -3.93, 28.92], [-4.1, -6.27, 26.91], [-1.19, -7.42, 26.9], [-1.37, -5.18, 24.89], [-4.28, -4.04, 24.88], [-4.08, -6.28, 22.92], [-1.15, -7.44, 22.91], [-1.3, -5.19, 20.98], [-4.19, -4.01, 20.98], [-3.99, -6.25, 18.75], [-1.23, -7.57, 18.77]], "largest_force_eV_per_A": 0.029}, "notes_on_the_results": {"known_limit": "The crystals have begun to react or mix, which the values include, where atoms have lost at least half of their shortest bonds to their own crystal and are bonded to the other: 1 Pd of PdCoO₂ (from O to Ge). Where a line on other endings gives only their values, their warnings weren't printed. Such an ending may have a field, charge in its bands, next to no gap or rearranged atoms, as about half of those in a test of junctions did.", "warnings": ["The interface has rearranged, moving an atom of Pd in PdCoO₂ by 1.6 Å. The work includes that, and another search could end elsewhere."]}, "run_times": ["structure search with the learned potential PET-MAD and D3 (116 atoms): 283 s on 16 vCPUs (AMD EPYC).", "r²SCAN+rVV10 relaxation of a slab in our DFT code, 5 runs (36 to 116 atoms): 45 to 998 s each on 16 vCPUs (AMD EPYC, Intel Xeon).", "r²SCAN+rVV10 single point of a slab in our DFT code, 5 runs (36 to 116 atoms): 30 to 376 s each on 16 vCPUs (AMD EPYC)."]}